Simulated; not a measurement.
{"property": "hyperfine couplings of a paramagnetic defect, as ESR and ENDOR would see them", "host": "wurtzite AlN", "formula": "AlN", "defect": "C on a site of N next to Hf on a site of Al", "symbol": "C_N–Hf_Al", "charge": 1, "spin_S": "1/2", "method": "Every coupling is calculated by DFT, and not measured, in the plane-wave PAW program VASP 6.6.1 (a patched build), with the tensors as in Szász, Hornos, Marsman and Gali (Phys. Rev. B 88, 075202). Each is under its method's name: the screened hybrid HSE06; DD-PBE0, an unscreened hybrid with a share of 1/ε∞ = 0.236 of exact exchange (with ε∞ from r²SCAN in our DFT code); the meta-GGA r²SCAN; or the GGA PBEsol. With less exact exchange a trapped carrier tends to spread further. The cell has 160 sites, on r²SCAN's lattice from our DFT code, with the Γ point alone, a cutoff of 400 eV and the PAW files Al_GW, C, Hf_sv and N. The starting structure and the spin came from an earlier search over sites, shapes and spins, in r²SCAN and HSE06 in our DFT code. HSE06 relaxed it at that spin, aiming at forces under 0.05 eV/Å. Each method was then made self-consistent at that one structure and spin, from HSE06's orbitals. To show the one k-point's error, which is probably smaller in the hybrids, PBEsol was also run on a 2×2×2 Monkhorst–Pack mesh. The contact term includes VASP's perturbative term for the core's polarisation at C and N, which VASP finds with a GGA's potential in every method. It leaves out the frozen core's polarisation at Al and Hf. No quadrupole coupling is given for Hf, as the field gradient there depends too much on the PAW file or on spin–orbit coupling. The calculation is scalar-relativistic, with no spin–orbit coupling, and so has no g shift and no orbital term. It has no vibrations either. Nuclear spins, moments and abundances are from EasySpin's table, after Stone (IAEA INDC(NDS)-0658 and 0650).", "lab_check": "For nuclei other than transition-metal guests' own, the method passed its check against 73 measured couplings of 45 centres: HSE06's median error in a coupling's size was 7%, with 65 within 30%. DD-PBE0's was 7%, r²SCAN's 10% and PBEsol's 19%. HSE06's median error in 16 measured quadrupole couplings' sizes was 8%, and 58 of 71 centres had the point group of their source's model. Signs weren't checked, and many of the measured values were read from abstracts or from others' tables. Another 8 measured centres have no finished calculation.", "known_error": "In tests in HSE06 on a few centres, the largest coupling of the atom with the most spin changed by up to 7% in a cell twice as large (5 centres, in SiC, AlN, Si₃N₄ and HfO₂), by up to 3% with a higher cutoff and finer grids (9 centres), and by under 1% when relaxed further (10). In the first two of those tests, weaker couplings changed by up to 11% and 6%. All of those were at the Γ point. For five more centres in smaller cells of InGaZnO₄, In₂O₃ and ZnO, three of them at a mean-value point, the higher cutoff and finer grids changed none by over 4%. In narrower gaps the spin reaches further, and the errors are larger: for Se⁺ in Si, in PBEsol, 512 sites on a mesh changed the nearest Si's coupling by about 20%, and a weaker one by over a factor of two. Each PAW file was tested on a few small radicals or free ions, against all-electron X2C in PySCF in the same functional, with the coupling's operator by our own code. Each isotope below has VASP's error in a for the worst test with s-like spin, and for the worst with pure p or d spin, whose a comes from polarisation alone, where there was such a test. Those errors are percentages of the all-electron HSE06 value, and a positive one lies on the side away from zero. With p or d spin, much of r²SCAN's and PBEsol's difference from HSE06 in a is this error in the core's treatment, so b and the atoms' spins compare the functionals more fairly. The field gradients weren't tested in that way. Quadrupole couplings of B, Zn, Ga, Ge and In may be somewhat off. Searching 61 defects again, with three times the random moves, found a lower state at 7 of their 183 stable charges (4%).", "definitions": "Couplings are for H = S·A·I, with the state's whole spin S, and include the sign of the isotope's magnetic moment. The isotropic part a is the contact term. The axial part b is half of the dipolar principal value of largest size, so an axial tensor has a + 2b along its axis and a − b across it. At g = 2, 28.0 MHz splits a line by 1 mT. Vzz is the electric field gradient's principal value of largest size, and η is |Vxx − Vyy|/|Vzz|. In the methods other than HSE06, b and Vzz are from the principal values whose axes lie nearest to HSE06's. An atom's spin is the net spin, in electrons, of all the space that is nearer to it than to any other atom, so a vacancy's is shared among its neighbours. The parts by angular momentum are those within its PAW sphere, which misses much of a diffuse orbital and can take in some of a neighbour's. Places are in Å from the defect's middle. They and the axes are in the Cartesian frame of the primitive cell below. A small v is a vacancy.", "notes": ["The quadrupole coupling of Al may be somewhat too small, through its PAW file."], "structure_in_HSE06": {"in_words": "One C lies on a 4-fold site of N, with 3 Al at 1.97 Å and 1 Hf at 2.09 Å. One Hf lies on a 4-fold site of Al, with 3 N at 2.02 to 2.03 Å and 1 C at 2.09 Å. Those two atoms are 2.09 Å apart.", "atoms_as_element_x_y_z_spin": ["C 0.00 0.00 1.04 0.65", "Hf 0.00 0.00 -1.04 0.13", "Al 1.67 0.96 1.47 0.01", "Al -1.67 0.97 1.47 0.01", "Al 0.00 -1.93 1.47 0.01", "N 1.67 0.96 -1.66 0.00", "N -1.67 0.96 -1.67 0.00", "N 0.00 -1.93 -1.66 0.00"]}, "spin_on_all_atoms_by_element": {"HSE06": {"Al": 0.03, "C": 0.65, "Hf": 0.13, "N": 0.19}, "DD-PBE0": {"Al": 0.03, "C": 0.65, "Hf": 0.13, "N": 0.19}, "r²SCAN": {"Al": 0.02, "C": 0.63, "Hf": 0.13, "N": 0.22}, "PBEsol": {"Al": 0.04, "C": 0.56, "Hf": 0.12, "N": 0.28}, "PBEsol on the mesh": {"Al": 0.04, "C": 0.56, "Hf": 0.12, "N": 0.28}}, "isotopes": {"¹⁷⁷Hf": {"I": "7/2", "γ/2π_MHz/T": 1.728, "Q_barn": 3.37, "natural_abundance_percent": 18.6, "tests_on_radicals": {"with pure d spin": "none", "with s-like spin": {"all_electron_a_in_HSE06_MHz": 511, "VASP's_error_percent": {"HSE06": 10, "r²SCAN": 10, "PBEsol": 12}}, "VASP's_error_in_b_in_HSE06_percent": -7}}, "¹³C": {"I": "1/2", "γ/2π_MHz/T": 10.708, "natural_abundance_percent": 1.07, "tests_on_radicals": {"with s-like spin": {"all_electron_a_in_HSE06_MHz": 288, "VASP's_error_percent": {"HSE06": 1, "r²SCAN": 9, "PBEsol": 5}}, "with pure p spin": {"all_electron_a_in_HSE06_MHz": 83.2, "VASP's_error_percent": {"HSE06": 5, "r²SCAN": 40, "PBEsol": 19}}, "VASP's_error_in_b_in_HSE06_percent": 3}}, "²⁷Al": {"I": "5/2", "γ/2π_MHz/T": 11.103, "Q_barn": 0.1466, "natural_abundance_percent": 100.0, "tests_on_radicals": {"with s-like spin": {"all_electron_a_in_HSE06_MHz": 640, "VASP's_error_percent": {"HSE06": -1, "r²SCAN": -5, "PBEsol": 0}}, "with pure p spin": {"all_electron_a_in_HSE06_MHz": -118, "VASP's_error_percent": {"HSE06": 4, "r²SCAN": 11, "PBEsol": -4}}, "VASP's_error_in_b_in_HSE06_percent": 0}}, "¹⁴N": {"I": "1", "γ/2π_MHz/T": 3.078, "Q_barn": 0.02044, "natural_abundance_percent": 99.632, "tests_on_radicals": {"with s-like spin": {"all_electron_a_in_HSE06_MHz": 127, "VASP's_error_percent": {"HSE06": 2, "r²SCAN": 13, "PBEsol": 5}}, "with pure p spin": {"all_electron_a_in_HSE06_MHz": 26.2, "VASP's_error_percent": {"HSE06": 6, "r²SCAN": 67, "PBEsol": 22}}, "VASP's_error_in_b_in_HSE06_percent": 3}}}, "about_the_shells": "No symmetry was imposed on the runs. The approximate point group has those of the crystal's operations that keep the nearby atoms within 0.07 Å (0.2 Å in a flexible network, if its bonds match), and the main spins and their couplings within 15%, in HSE06 or on a mesh if one was run. Spins and tensors are averaged over it, since the supercell and its k-point often have less symmetry than the defect. Where they split like nuclei by more than that, the group found is too low. A shell is the nuclei of one element that lie about as far from the defect's middle and whose principal values match within about 5% of the largest, by symmetry or by chance. Its values are their mean, and its place, neighbours and axis are those of one of them. Only the defect's own atoms, those with the most spin and the most strongly coupled are given, and none that lies nearly as close to the defect's image in the next cell. The values are for one frozen structure, whose spin can be gathered on fewer atoms than ESR finds. A real centre that hops or tunnels between like distortions shows their average, and one on another of the host's sites may differ.", "approximate_point_group": "C3v", "shells": [{"nucleus": "¹⁷⁷Hf", "count": 1, "role": "the defect's own", "place_Å": "0.00 0.00 -1.04", "from_the_nearest_atom_with_the_most_spin_Å": 2.09, "neighbours": "3 N at 2.02 to 2.03 Å and 1 C at 2.09 Å", "spin_on_each_atom": {"HSE06": 0.129, "DD-PBE0": 0.129, "r²SCAN": 0.128, "PBEsol": 0.115, "PBEsol on the mesh": 0.115}, "spin_in_its_sphere_in_HSE06": {"s": 0.009, "p": 0.013, "d": 0.114}, "isotropic_a_MHz": {"HSE06": 367, "DD-PBE0": 366, "r²SCAN": 355, "PBEsol": 287, "PBEsol on the mesh": 290}, "axial_b_MHz": {"HSE06": 22.9, "DD-PBE0": 23.0, "r²SCAN": 21.7, "PBEsol": 21.6, "PBEsol on the mesh": 21.5}, "principal_values_in_HSE06_MHz": [413, 344, 344], "axis_of_b_in_HSE06": "0.00 0.00 1.00"}, {"nucleus": "¹³C", "count": 1, "role": "the defect's own and the one with the most spin in HSE06", "place_Å": "0.00 0.00 1.04", "neighbours": "3 Al at 1.97 Å and 1 Hf at 2.09 Å", "spin_on_each_atom": {"HSE06": 0.651, "DD-PBE0": 0.65, "r²SCAN": 0.631, "PBEsol": 0.561, "PBEsol on the mesh": 0.562}, "spin_in_its_sphere_in_HSE06": {"s": 0.019, "p": 0.336}, "isotropic_a_MHz": {"HSE06": 55.8, "DD-PBE0": 55.0, "r²SCAN": 98.9, "PBEsol": 54.3, "PBEsol on the mesh": 54.7}, "core's_part_of_a_in_HSE06_MHz": -66.5, "axial_b_MHz": {"HSE06": 59.0, "DD-PBE0": 58.9, "r²SCAN": 59.2, "PBEsol": 50.5, "PBEsol on the mesh": 50.6}, "principal_values_in_HSE06_MHz": [174, -3.15, -3.15], "axis_of_b_in_HSE06": "0.00 0.00 1.00"}, {"nucleus": "²⁷Al", "count": 3, "place_Å": "1.67 0.96 1.47", "from_the_nearest_atom_with_the_most_spin_Å": 1.97, "neighbours": "3 N at 1.87 to 1.89 Å and 1 C at 1.97 Å", "spin_on_each_atom": {"HSE06": 0.005, "DD-PBE0": 0.005, "r²SCAN": 0.003, "PBEsol": 0.007, "PBEsol on the mesh": 0.007}, "spin_in_its_sphere_in_HSE06": {"s": -0.003, "p": -0.002, "d": 0.005}, "isotropic_a_MHz": {"HSE06": -23.6, "DD-PBE0": -23.4, "r²SCAN": -24.7, "PBEsol": -18.5, "PBEsol on the mesh": -18.4}, "axial_b_MHz": {"HSE06": 1.85, "DD-PBE0": 1.85, "r²SCAN": 1.43, "PBEsol": 1.54, "PBEsol on the mesh": 1.55}, "principal_values_in_HSE06_MHz": [-25.9, -24.9, -19.9], "axis_of_b_in_HSE06": "0.86 0.50 0.05", "quadrupole_coupling_eQVzz/h_MHz": {"HSE06": 2.89, "DD-PBE0": 2.89, "r²SCAN": 2.71, "PBEsol": 2.89, "PBEsol on the mesh": 2.84}, "η_in_HSE06": 0.41}, {"nucleus": "¹⁴N", "count": 3, "place_Å": "1.57 0.91 3.36", "from_the_nearest_atom_with_the_most_spin_Å": 2.94, "neighbours": "4 Al at 1.89 to 1.90 Å", "spin_on_each_atom": {"HSE06": 0.054, "DD-PBE0": 0.054, "r²SCAN": 0.059, "PBEsol": 0.068, "PBEsol on the mesh": 0.068}, "spin_in_its_sphere_in_HSE06": {"s": 0.003, "p": 0.039}, "isotropic_a_MHz": {"HSE06": 5.12, "DD-PBE0": 5.03, "r²SCAN": 6.27, "PBEsol": 3.51, "PBEsol on the mesh": 3.28}, "core's_part_of_a_in_HSE06_MHz": -2.87, "axial_b_MHz": {"HSE06": 3.02, "DD-PBE0": 3.03, "r²SCAN": 3.27, "PBEsol": 3.57, "PBEsol on the mesh": 3.55}, "principal_values_in_HSE06_MHz": [11.2, 2.13, 2.07], "axis_of_b_in_HSE06": "0.51 0.29 0.81", "quadrupole_coupling_eQVzz/h_MHz": {"HSE06": 0.2, "DD-PBE0": 0.2, "r²SCAN": 0.23, "PBEsol": 0.33, "PBEsol on the mesh": 0.3}, "η_in_HSE06": 0.82}, {"nucleus": "²⁷Al", "count": 1, "place_Å": "0.00 0.00 3.91", "from_the_nearest_atom_with_the_most_spin_Å": 2.87, "neighbours": "4 N at 1.89 to 1.90 Å", "spin_on_each_atom": {"HSE06": -0.001, "DD-PBE0": -0.001, "r²SCAN": -0.002, "PBEsol": 0.0, "PBEsol on the mesh": 0.001}, "spin_in_its_sphere_in_HSE06": {"s": 0.001, "p": -0.002}, "isotropic_a_MHz": {"HSE06": 7.15, "DD-PBE0": 7.42, "r²SCAN": 7.78, "PBEsol": 12.0, "PBEsol on the mesh": 13.0}, "axial_b_MHz": {"HSE06": 0.34, "DD-PBE0": 0.34, "r²SCAN": 0.3, "PBEsol": 0.47, "PBEsol on the mesh": 0.48}, "principal_values_in_HSE06_MHz": [7.82, 6.81, 6.81], "axis_of_b_in_HSE06": "0.00 0.00 1.00", "quadrupole_coupling_eQVzz/h_MHz": {"HSE06": 1.77, "DD-PBE0": 1.77, "r²SCAN": 1.81, "PBEsol": 1.83, "PBEsol on the mesh": 1.81}, "η_in_HSE06": 0.0}, {"nucleus": "¹⁴N", "count": 1, "place_Å": "0.00 0.00 -4.05", "from_the_nearest_atom_with_the_most_spin_Å": 5.09, "neighbours": "4 Al at 1.90 to 1.95 Å", "spin_on_each_atom": {"HSE06": 0.008, "DD-PBE0": 0.008, "r²SCAN": 0.009, "PBEsol": 0.01, "PBEsol on the mesh": 0.01}, "spin_in_its_sphere_in_HSE06": {"p": 0.006}, "isotropic_a_MHz": {"HSE06": 0.47, "DD-PBE0": 0.46, "r²SCAN": 0.65, "PBEsol": 0.26, "PBEsol on the mesh": 0.44}, "core's_part_of_a_in_HSE06_MHz": -0.41, "axial_b_MHz": {"HSE06": 0.47, "DD-PBE0": 0.47, "r²SCAN": 0.54, "PBEsol": 0.53, "PBEsol on the mesh": 0.51}, "principal_values_in_HSE06_MHz": [1.4, 0.0, 0.0], "axis_of_b_in_HSE06": "0.00 0.00 1.00", "quadrupole_coupling_eQVzz/h_MHz": {"HSE06": 0.49, "DD-PBE0": 0.48, "r²SCAN": 0.5, "PBEsol": 0.48, "PBEsol on the mesh": 0.46}, "η_in_HSE06": 0.0}, {"nucleus": "²⁷Al", "count": 6, "place_Å": "-1.56 2.71 3.95", "from_the_nearest_atom_with_the_most_spin_Å": 4.26, "neighbours": "4 N at 1.89 Å", "spin_on_each_atom": {"HSE06": 0.002, "DD-PBE0": 0.002, "r²SCAN": 0.002, "PBEsol": 0.003, "PBEsol on the mesh": 0.003}, "spin_in_its_sphere_in_HSE06": {"p": 0.001, "d": 0.001}, "isotropic_a_MHz": {"HSE06": -0.06, "DD-PBE0": 0.01, "r²SCAN": 0.0, "PBEsol": 0.0, "PBEsol on the mesh": -0.2}, "axial_b_MHz": {"HSE06": 0.56, "DD-PBE0": 0.56, "r²SCAN": 0.6, "PBEsol": 0.71, "PBEsol on the mesh": 0.71}, "principal_values_in_HSE06_MHz": [1.06, -0.76, -0.47], "axis_of_b_in_HSE06": "0.11 0.96 0.27", "quadrupole_coupling_eQVzz/h_MHz": {"HSE06": 1.11, "DD-PBE0": 1.11, "r²SCAN": 1.11, "PBEsol": 1.16, "PBEsol on the mesh": 1.12}, "η_in_HSE06": 0.73}, {"nucleus": "²⁷Al", "count": 1, "place_Å": "0.00 0.00 -6.00", "from_the_nearest_atom_with_the_most_spin_Å": 7.05, "neighbours": "4 N at 1.88 to 1.95 Å", "spin_on_each_atom": {"HSE06": 0.001, "DD-PBE0": 0.001, "r²SCAN": 0.001, "PBEsol": 0.001, "PBEsol on the mesh": 0.001}, "spin_in_its_sphere_in_HSE06": {"p": 0.001}, "isotropic_a_MHz": {"HSE06": 0.36, "DD-PBE0": 0.39, "r²SCAN": 0.57, "PBEsol": 0.41, "PBEsol on the mesh": 0.61}, "axial_b_MHz": {"HSE06": 0.3, "DD-PBE0": 0.3, "r²SCAN": 0.34, "PBEsol": 0.36, "PBEsol on the mesh": 0.34}, "principal_values_in_HSE06_MHz": [0.96, 0.06, 0.06], "axis_of_b_in_HSE06": "0.00 0.00 1.00", "quadrupole_coupling_eQVzz/h_MHz": {"HSE06": 5.1, "DD-PBE0": 5.11, "r²SCAN": 4.97, "PBEsol": 4.91, "PBEsol on the mesh": 4.88}, "η_in_HSE06": 0.0}], "agreement_between_methods": {"about": "Each is against HSE06. The overlap is 1 − Σ|s − s′|/Σ(|s| + |s′|) over all atoms, and is 1 where their spins are the same. The counts and the mean are over the shells above that have a principal value of 5 MHz or more in HSE06, and the mean is of the changes' sizes, in the principal value whose axis lies nearest to that of HSE06's largest. DD-PBE0 has nearly HSE06's share of exact exchange in this host, so their agreement is little test.", "DD-PBE0": {"overlap_of_the_atoms'_spins": 1.0, "shells_with_the_same_sign_of_a": "5 of 5", "same_strongest_shell": true, "mean_change_in_the_largest_principal_value_percent": 1}, "r²SCAN": {"overlap_of_the_atoms'_spins": 0.97, "shells_with_the_same_sign_of_a": "5 of 5", "same_strongest_shell": true, "mean_change_in_the_largest_principal_value_percent": 11}, "PBEsol": {"overlap_of_the_atoms'_spins": 0.9, "shells_with_the_same_sign_of_a": "5 of 5", "same_strongest_shell": true, "mean_change_in_the_largest_principal_value_percent": 25}}, "host_crystal": {"space_group": "P6_3mc", "primitive_cell_Å": ["3.1071 0.0000 0.0000", "-1.5536 2.6908 0.0000", "0.0000 0.0000 4.9789"], "supercell_matrix": [[-4, 0, 0], [1, -2, 2], [2, 5, 0]], "nearest_image_Å": 12.4}, "run_times": ["a rough start in PBEsol or PBEsol+U, an HSE06 relaxation, and the couplings in HSE06 and then in the three other methods, and in PBEsol on a mesh, in VASP (160 atoms): 2,213 s on 16 vCPUs (Intel Xeon)."]}